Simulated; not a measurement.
{"formula": "KNa5Bi2", "space_group": "P3m1", "property": "orbital make-up of the electronic states", "method": {"name": "r²SCAN+rVV10, with Löwdin's projections of the states", "program": "our DFT code", "known_error": "In our tests on 61 crystals, our DFT code and VASP agreed within 0.05 eV on a centre and 1 point on a share nine times in ten, but another choice of orbitals often changes a share by 10 to 60% of itself, and typically moves a centre by 0.1 eV, or by 0.3 for an early metal's d and 0.7 for a metal's p."}, "notes": ["Our DFT code projects the states on free atoms' orbitals, made orthogonal by Löwdin's method, and our own script averages over energy, so counts and shares are approximate.", "A shell's centre is the mean energy of the middle 80% of its filled states, over all its element's atoms, and its marks are the means around their 10% and 90% points. Its count includes its share of the bonds, so a formally empty shell has one too.", "Energies are from the valence-band top, and states are counted down to −17 eV. A shell may have gaps between its marks, so its centre is a mean and needn't be a level. Weight in a distant band can pull a mark far out, and the centre too.", "The shares of the highest filled and the lowest empty state are means over any states that are degenerate with them. Those within 0.3 eV can differ, since a flatter band nearby can outweigh that state.", "These states are calculated without spin–orbit coupling, which would split Bi 6p, and could mix or swap the make-up of the band edges.", "The remaining notes are on the crystal's structure and ground state.", "Without spin–orbit coupling, the gap in r²SCAN+rVV10 of a compound of Pb, Bi or Po can be far wider than the real one, as it is in PbTe and Bi₂Te₃.", "With spin–orbit coupling a gap in r²SCAN+rVV10 is usually too narrow, so it needn't be nearer the real one than the gap without."], "caution": "Some of these results are doubtful; see the notes after them.", "values": {"filled_shells": {"K 3p": {"electrons_per_atom": 6.0, "centre_eV": -14.57, "lower_mark_eV": -14.6, "upper_mark_eV": -14.5}, "Bi 6s": {"electrons_per_atom": 1.8, "centre_eV": -9.48, "lower_mark_eV": -9.6, "upper_mark_eV": -9.1}, "Bi 6p": {"electrons_per_atom": 4.7, "centre_eV": -0.85, "lower_mark_eV": -1.8, "upper_mark_eV": -0.3}}, "shares_within_0.3_eV_of_the_valence_band_top_percent": {"Bi 6p": 95, "the rest": 5}, "shares_within_0.3_eV_of_the_conduction_band_bottom_percent": {"Bi 6s": 21, "Bi 6p": 15, "the rest": 64}, "shares_of_the_highest_filled_state_percent": {"Bi 6p": 97, "the rest": 3}, "shares_of_the_lowest_empty_state_percent": {"Bi 6s": 25, "the rest": 74}}, "structure": {"cell": {"a": 5.465, "c": 10.056}, "sites": [["K", "1a", 0, 0, 0], ["Na", "1a", 0, 0, 0.3355], ["Na", "1b", "1/3", "2/3", 0.4924], ["Na", "1b", "1/3", "2/3", 0.8181], ["Na", "1c", "2/3", "1/3", 0.1989], ["Na", "1c", "2/3", "1/3", 0.6474], ["Bi", "1a", 0, 0, 0.6526], ["Bi", "1b", "1/3", "2/3", 0.1748]], "relaxed_in": "r²SCAN+rVV10", "starting_structure": "a calculated one from the Open Quantum Materials Database"}, "ground_state": {"method": "r²SCAN+rVV10", "program": "our DFT code", "energy_above_hull_meV_per_atom": 22, "magnetic_order": "none"}, "notes_on_the_results": {"notes": ["The highest energy at which K 3p holds most of the states is −14.54 eV, and the next band begins 4.80 eV above that.", "At the conduction-band bottom the band is so light that few k-points lie near it, so the shares within 0.3 eV of it may be off by 10 points.", "The rest of the states lies in shells that aren't named, such as most elements' outer s, or in no orbital, as between the atoms. At the conduction-band bottom it is so large that the named shells are a poor description. Most metals' empty p shells aren't projected on, so their neighbours' counts and shares take in part of that weight."]}, "run_times": {"this_property": ["Our DFT code, r²SCAN+rVV10 single point with density of states (8 atoms, 108 k-points, 864-point k-mesh for the density of states): 17 s on 16 vCPUs (Intel Xeon)."]}}